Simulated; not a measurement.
{"formula": "Mg2Si", "space_group": "Fm-3m", "property": "relaxed structure and ground state", "method": {"name": "r²SCAN+D4", "program": "dft", "in_general": "The crystal is relaxed with density functional theory in a plane-wave PAW code, using r²SCAN+D4, with spin. That is r²SCAN, a meta-GGA functional, with the D4 correction for dispersion forces. DFT starts from a learned potential's guess (PET-MAD or PET-OMat) where that lies near the starting structure, and from the starting structure too where the guess goes far. A few collinear magnetic orders are tried wherever a moment survives, and the relaxation keeps the starting symmetry unless such an order lowers it. All this is at 0 K, for perfectly ordered crystals, without zero-point energy, spin–orbit coupling or a Hubbard U. D4 adds an attraction between pairs of atoms, whose strength goes by their elements, their numbers of neighbours and their estimated charges, and a term for triples. For many elements the pairs' strength can change abruptly with the number of neighbours, which put steps of up to 40 meV per atom in the energies of their measured crystals as we scaled the cells. Such steps turned up with Be, Na, Mg, K, Ca, Cr, Mn, Fe, Co, Ni, Rb, Sr, Tc, Ru, Pd, In, Sn, Cs, Ba, Eu, Re, Os, Tl and Pb, though seldom with some of them. Smaller ones, of up to about 7 meV per atom, also turned up with some of the other elements, most often Mo and W."}, "notes": ["The dispersion term of r²SCAN+D4 can change abruptly with an atom's number of neighbours. As we scaled measured crystals' cells, this put steps of up to 29 meV per atom in the energies of some with Mg. We didn't check this crystal or its elements' references for such a step. One could make its cell and energy wrong."], "structure": {"cell": {"a": 6.318}, "sites": [["Mg", "8c", 0.25, 0.25, 0.25], ["Si", "4a", 0, 0, 0]], "relaxed_in": "r²SCAN+D4", "starting_structure": "a measured one from the Crystallography Open Database", "before_relaxation": {"space_group": "Fm-3m", "cell": {"a": 6.35}, "sites": [["Mg", "8c", 0.25, 0.25, 0.25], ["Si", "4a", 0, 0, 0]]}}, "values": {"volume_Å3_per_atom": 21.01, "density_g_per_cm3": 2.02, "formation_energy_eV_per_atom": -0.223, "band_gap_eV": 0.43, "least_direct_gap_eV": 2.48, "magnetic_order": "none"}, "measured": ["Measured at an unlisted temperature: a = 6.350 Å (Zeitschrift für Metallkunde 66, 605, 1975; COD 1537740). The relaxed volume is 1.5% smaller."], "notes_on_the_results": {"notes": ["Relaxed Mg₂Si: space group Fm-3m, 3 atoms in the primitive cell, 21.01 Å³ per atom, 2.02 g/cm³", "Neighbours: Mg has 4 Si at 2.74 Å and 6 Mg at 3.16 Å. Si has 8 Mg at 2.74 Å [cube].", "Formation energy: −0.223 eV per atom, from hcp Mg (space group P6_3/mmc) and Si (space group Fd-3m).", "Magnetism: no moments survive from a start with parallel spins.", "Band gap (r²SCAN+D4): 0.43 eV, indirect, from Γ to X. The least direct gap is 2.48 eV, at X."]}, "run_times": {"this_calculation": ["r²SCAN+D4 single point, 2 runs (3 atoms): 1 s (9×9×9 k-mesh) and 3 s (5×5×5 k-mesh, spin-polarised) on 4 vCPUs (Intel Xeon).", "r²SCAN+D4 relaxation (3 atoms, 7×7×7 k-mesh, 4 steps): 4 s on 4 vCPUs (Intel Xeon).", "r²SCAN+D4 single point with band energies, 4 runs (3 atoms, 7×7×7 k-mesh): from 1 s (bands at 17 k-points) to 2 s (bands at 73 k-points) on 4 vCPUs (Intel Xeon), summing to 5 s.", "Together these used 52 vCPU-seconds."]}}